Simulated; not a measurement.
{"formula": "GaNb2S4", "space_group": "Imm2", "property": "relaxed structure and formation energy", "method": {"name": "r²SCAN", "program": "dft", "known_error": "On compounds other than oxides and halides in our tests, it missed measured formation enthalpies by 0.06 eV per atom and volumes by 1.6% on average. Its competing phases and elements may have used any of our builds. Put on one zero, their energies agreed within 0.13 meV per atom in nine of ten, but about one magnetic run in fifty ended in another state."}, "notes": ["A learned potential took the relaxation's first steps, and DFT finished it. No distortion of lower symmetry was looked for, except any that an order of spins or orbitals brings, so the crystal may be unstable against one.", "The hull is built from a list of measured and predicted phases of these elements, in the same method. Most of those were relaxed by a learned potential and then loosely by DFT, which in a few left the potential's cell as it was.", "In our tests the cohesive energies of 22 transition metals missed by 0.4 eV per atom on average, and a compound carries its elements' errors in proportion.", "The states at the Fermi level are averaged over about 0.1 eV.", "A label such as S1 counts that element's sites, in the structure's order.", "The formation energy is relative to α-Ga, bcc Nb and orthorhombic S₈.", "Our list of phases has no other structure of this formula, so none was compared."], "structure": {"cell": {"a": 3.362, "b": 14.882, "c": 5.807}, "sites": [["Ga", "2a", 0, 0, 0], ["Nb", "4d", 0, 0.2518, 0.0238], ["S", "4d", 0, 0.1452, 0.693], ["S", "4d", 0, 0.3538, 0.6875]], "relaxed_in": "r²SCAN", "before_relaxation": {"source": "a guess, made by putting other elements into a structure that a learned potential had relaxed, and scaling its cell", "space_group": "Imm2", "cell": {"a": 3.359, "b": 15.166, "c": 5.798}, "sites": [["Ga", "2a", 0, 0, 0], ["Nb", "4d", 0, 0.2507, 0.0242], ["S", "4d", 0, 0.1466, 0.6905], ["S", "4d", 0, 0.3531, 0.69]]}}, "values": {"formation_energy_eV_per_atom": -1.083, "energy_above_hull_meV_per_atom": 98, "cohesive_energy_eV_per_atom": 5.01, "band_gap_eV": 0.0, "states_at_fermi_level_per_eV_per_atom": 0.38, "unenhanced_sommerfeld_coefficient_mJ_per_K2_per_mol_of_atoms": 0.9, "density_g_per_cm3": 4.39, "volume_Å3_per_atom": 20.76, "magnetic_order": "none", "dimensions_of_bonding": 3, "is_polar": true, "nearest_neighbours_Å": {"Nb–S": 2.47, "Ga–S": 2.8}, "neighbours": {"Ga": "6 S (2 at 2.80 and 4 at 2.96 Å) [distorted GaS₆ trigonal prism]", "Nb": "6 S (1 at 2.47, 2 at 2.48 and 3 at 2.49 Å) and 6 Nb at 3.36 Å [NbS₆ trigonal prism]", "S1": "3 Nb (2 at 2.48 and 1 at 2.49 Å) and 1 Ga at 2.80 Å", "S2": "3 Nb (1 at 2.47 and 2 at 2.49 Å) and 2 Ga at 2.96 Å"}, "shortest_distances_of_other_pairs_Å": {"Ga–Ga": 3.36, "Ga–Nb": 3.75}, "lowest_mixture_of_other_formulas": [{"formula": "Nb2S3", "space_group": "P6_322", "share_of_atoms": 0.714, "formation_energy_eV_per_atom": -1.341, "structure_is_from": "our own calculations"}, {"formula": "GaS", "space_group": "P6_3/mmc", "share_of_atoms": 0.286, "formation_energy_eV_per_atom": -0.777, "structure_is_from": "the Materials Project"}], "energy_above_that_mixture_meV_per_atom": 98}, "notes_on_the_results": {"notes": ["Through its 6 S, Ga shares faces with 2 Nb, edges with 2 Ga, and corners with 12 Nb. Through its 6 S, Nb shares a face with 1 Ga, edges with 6 Nb, and corners with 6 Ga.", "No lower state came from starting with parallel or opposed spins."]}, "run_times": {"relaxation_and_ground_state": ["The learned potential PET-MAD, first guess at the structure, which DFT may not use (7 atoms): 16 s on 4 vCPUs (AMD EPYC).", "r²SCAN single point, 7 runs (7 atoms): from 8 s (240 k-points, light settings) to 17 s (240 k-points, spin-polarised, light settings) on 4 vCPUs (AMD EPYC), summing to 82 s.", "r²SCAN single point, 4 runs (14 atoms, spin-polarised, light settings): from 8 s (120 k-points) to 14 s (144 k-points) on 16 vCPUs (AMD EPYC), summing to 43 s.", "r²SCAN relaxation, 2 runs (7 atoms, 6 steps): 10 s (320 k-points) and 19 s (768 k-points) on 16 vCPUs (AMD EPYC).", "r²SCAN single point with band energies (7 atoms, 432 k-points, bands at 258 k-points): 12 s on 16 vCPUs (AMD EPYC).", "Together these used 29 vCPU-minutes."]}}